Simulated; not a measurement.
{"formula": "KAg2GeF8", "space_group": "P-1", "property": "refractive index and optical absorption", "method": {"name": "r²SCAN by independent particles, moved to HSE06's gap, without excitons, local fields, phonons or spin–orbit coupling", "program": "dft", "known_error": "We have no test on magnets, and in our tests on 54 other crystals with direct gaps over 1.2 eV, it missed the refractive index measured below the gap by 3% on average."}, "notes": ["The onsets share the error of HSE06's gap. We have no test on such magnets, and in our tests on 44 magnetic insulators of 3d metals HSE06 missed the measured gap by 0.7 eV on average.", "The remaining notes are on the crystal's structure and ground state.", "r²SCAN can choose the wrong magnetic order, or give one to a crystal that really has none."], "caution": "Some of these results are doubtful; see the notes after them.", "values": {"refractive_index_at_long_wavelengths": 1.84, "electronic_permittivity": 3.53, "refractive_index_at_589_nm": 1.32, "refractive_index_at_589_nm_by_polarisation": {"at 8° from c": 0.76, "at 23° from a": 1.55, "at 18° from b": 1.66}, "birefringence_at_long_wavelengths": 0.86, "birefringence_at_589_nm": 0.907, "abbe_number": null, "onset_of_direct_absorption_at_1_per_μm_eV": 1.39, "onset_above_band_gap_eV": 0.0, "onset_of_direct_absorption_at_10_per_μm_eV": 1.39, "direct_absorption_at_589_nm_per_μm": 4.6, "efficiency_of_an_ideal_solar_cell_0.5_μm_thick_by_direct_absorption_percent": 21.6}, "structure": {"cell": {"a": 4.656, "b": 5.2, "c": 7.311, "alpha": 86.8, "beta": 87.43, "gamma": 96.91}, "sites": [["K", "1a", 0, 0, 0], ["Ag", "2i", 0.4563, 0.497, 0.2451], ["Ge", "1b", 0, 0, 0.5], ["F", "2i", 0.1157, 0.7893, 0.6775], ["F", "2i", 0.1586, 0.8249, 0.3245], ["F", "2i", 0.3314, 0.2284, 0.5054], ["F", "2i", 0.5187, 0.2645, 1.0091]], "relaxed_in": "r²SCAN", "starting_structure": "a calculated one from the Alexandria database"}, "ground_state": {"method": "r²SCAN", "program": "dft", "energy_above_hull_meV_per_atom": 65, "magnetic_order": "antiferromagnetic", "kind_of_order_is_decided_in_this_method": false}, "notes_on_the_results": {"notes": ["Every transition is moved up by 0.72 eV, which makes the least direct gap 1.39 eV, as in HSE06. That is also its band gap.", "The transition across r²SCAN's least direct gap is weak: its Kane energy 2|p|²/m is 0.11 eV, as a mean over polarisations. No transition at that point up to 3.0 eV higher has a mean Kane energy of 1 eV. But absorption is strong just above that gap, so the transition across the least direct gap doesn't describe the edge.", "Some polarisation reaches 1 per μm at 1.39 eV, and at 1.61 eV all of them do, a spread of 0.22 eV. The first polarisation lies nearly perpendicular to the ab plane and the last nearly perpendicular to the bc plane, 87° apart. In between, the strongest absorption falls back to 0.00 per μm, at 1.54 eV.", "Up to 8 eV, the mean ε₂, smoothed by 0.1 eV, has peaks of 8.3 at 1.4 eV, 0.33 at 2.3 eV, 2.5 at 3.5 eV and 0.81 at 4.9 eV.", "Light of 589 nm lies above the direct gap, so the index there is the real part of a complex one, which we haven't tested and which can change fast with the wavelength. The mean index rises by 0.4360 from 656 to 486 nm, for an Abbe number of 0.7, which doesn't count, since the crystal absorbs at or near those wavelengths.", "The mean indices, the absorption, its onsets and the efficiency are from n and k averaged over the three principal polarisations, whose permittivities are the eigenvalues of the complex tensor. The electronic permittivity is the mean of those eigenvalues in the static limit, and so needn't be the mean index squared. At 589 nm the three polarisations have indices of 0.76, 1.55 and 1.66, and coefficients 4πk/λ of 13, 0.22 and 0.38 per μm. The onsets that are given for single polarisations are for linear ones, which needn't be these. Where the polarisations differ much, a real film or powder can be far from their mean, depending on its grains' size and orientation. Strong transitions at lower photon energies push at least one polarisation's ε₁ near or below zero there. Local fields and those transitions' lifetimes would move and weaken that resonance, so the values at this wavelength are only rough.", "Sunlight (AM1.5G) offers 33.4 mA/cm² above the band gap of 1.39 eV, of which a film 500 nm thick on a mirror, with no reflection at its front, absorbs 21.8. With only the radiative loss of a perfect absorber with that gap, a film's efficiency would be 21.6%. That is as uncertain as the absorption near the edge.", "At photon energies where a polarisation has a negative ε₁ and an ε₂ under 0.05, it reflects light and hardly absorbs it, so its k counts as zero in the absorption, the onsets and the efficiency. That holds for a uniform film, and for these smeared lines, which have no far tails. Lines with tails could absorb much of that light, and so could a film of very fine grains, unless all three ε₁ are negative. Counting that k would raise the efficiency from 21.6 to 29.5%. Part of the solar current comes from photon energies at which a polarisation has a negative ε₁, and a flat face would reflect over 90% of its light. Leaving those k out would lower the efficiency from 21.6 to 18.4%.", "The shift exceeds the gap that it corrects, so the strength of the absorption near the edge is uncertain. Where that absorption is strong, the index is uncertain too, even at long wavelengths. In a magnet one shift for all transitions is crude, and those within an ion's own shell, which colour many such crystals, are missing.", "The remaining notes are on the crystal's structure and ground state.", "The crystal's relaxation moved far from the starting structure.", "The magnetic order is undecided, since the lowest states are too close to rank with confidence.", "The gap depends on the order: in r²SCAN and on the same k-points, another state, with a net moment of 1.0 μB per formula unit, has a gap that is 0.28 eV narrower.", "Where a spin is spread over several atoms, as here, the gap in r²SCAN was typically about half of HSE06's in our tests."]}, "run_times": {"this_property": ["HSE06 single point with band energies (24 atoms, 24 k-points, bands at 6 k-points, spin-polarised): 85 s on 16 vCPUs (Intel Xeon).", "r²SCAN single point with independent-particle optics (24 atoms, 120 k-points, 60-point k-mesh for the optics, 191 bands, k·p interpolation between the k-points, spin-polarised): 1.9 min on 16 vCPUs (Intel Xeon).", "r²SCAN single point with independent-particle optics (24 atoms, 120 k-points, 1 k-point for the optics, 32 empty bands, spin-polarised): 62 s on 16 vCPUs (Intel Xeon).", "Together these used 70 vCPU-minutes."]}}